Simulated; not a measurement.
{"formula": "Sr2Rh3Sn5", "space_group": "Ibam", "property": "orbital make-up of the electronic states", "method": {"name": "r²SCAN, with Löwdin's projections of the states", "program": "our DFT code", "known_error": "In our tests on 61 crystals, our DFT code and VASP agreed within 0.05 eV on a centre and 1 point on a share nine times in ten, but another choice of orbitals often changes a share by 10 to 60% of itself, and typically moves a centre by 0.1 eV, or by 0.3 for an early metal's d and 0.7 for a metal's p."}, "notes": ["Our DFT code projects the states on free atoms' orbitals, made orthogonal by Löwdin's method, and our own script averages over energy, so counts and shares are approximate.", "A shell's centre is the mean energy of the middle 80% of its filled states, over all its element's atoms, and its marks are the means around their 10% and 90% points. Its count includes its share of the bonds, so a formally empty shell has one too.", "Energies are from the Fermi level, and states are counted down to −12 eV, or −17 for Sn 5s and Sn 5p. A shell may have gaps between its marks, so its centre is a mean and needn't be a level. Weight in a distant band can pull a mark far out, and the centre too.", "Densities of states are of both spins, and are converged to about 5%, except beside narrow peaks and in dips. Those at the Fermi level are averaged over about 0.1 eV, so beside a steep edge they take in its tail.", "The rest of the states lies in shells that aren't named, such as most elements' outer s, or in no orbital, as between the atoms. Most metals' empty p shells aren't projected on, so their neighbours' counts and shares take in part of that weight.", "The empty d shell of Sr is projected on for the shares, and not for the counts.", "The d shell of Sr is wide enough to take in part of the neighbours' states, so its weight at the Fermi level can be too high.", "These states are calculated without spin–orbit coupling, which would split Sn 5p."], "values": {"filled_shells": {"Rh 4d": {"electrons_per_atom": 8.6, "centre_eV": -2.37, "lower_mark_eV": -3.9, "upper_mark_eV": -1.1}, "Sn 5s": {"electrons_per_atom": 1.5, "centre_eV": -7.59, "lower_mark_eV": -9.8, "upper_mark_eV": -3.4}, "Sn 5p": {"electrons_per_atom": 2.8, "centre_eV": -2.94, "lower_mark_eV": -6.3, "upper_mark_eV": -0.6}}, "states_at_the_fermi_level_per_eV_per_atom": 0.59, "mean_states_per_eV_per_atom_in_ranges_from_the_fermi_level": {"−1.5 to 0 eV": 0.61, "−0.3 to 0 eV": 0.5, "0 to 0.3 eV": 0.52, "0 to 1.5 eV": 0.37}, "shares_at_the_fermi_level_percent": {"Rh 4d": 39, "Sn 5p": 38, "Sr 4d": 15, "Sn 5s": 4, "the rest": 5}, "states_at_the_fermi_level_per_eV_per_atom_of_its_element": {"Sr 4d": 0.43, "Rh 4d": 0.77, "Sn 5s": 0.047, "Sn 5p": 0.44}}, "structure": {"cell": {"a": 10.938, "b": 13.292, "c": 6.332}, "sites": [["Sr", "8j", 0.2277, 0.3542, 0], ["Rh", "4a", 0, 0, 0.25], ["Rh", "8j", 0.099, 0.64, 0], ["Sn", "4b", 0.5, 0, 0.25], ["Sn", "8g", 0, 0.2189, 0.25], ["Sn", "8j", 0.1702, 0.0856, 0]], "relaxed_in": "r²SCAN", "starting_structure": "a calculated one from the Alexandria database"}, "ground_state": {"method": "r²SCAN", "program": "our DFT code", "energy_above_hull_meV_per_atom": 19, "magnetic_order": "none"}, "notes_on_the_results": {"notes": ["Within 1.5 eV of the Fermi level the density of states, per eV and atom and averaged over about 0.1 eV, is highest (0.96) at −1.20 eV. Within 1.5 eV of the Fermi level it is lowest (0.24) at +1.00 eV."]}, "run_times": {"this_property": ["Our DFT code, r²SCAN single point with density of states, 2 runs (20 atoms, 7×7×7 k-mesh, 12×12×12 k-mesh for the density of states): 2.0 to 5.5 min each on 16 vCPUs.", "Of these, the runs added for the analysis of the shells (methods run: r²SCAN) used 88 vCPU-minutes.", "Of these, the runs added for the analysis of the Fermi level (methods run: r²SCAN) used 31 vCPU-minutes.", "A calculation may also rest on runs that weren't added for it."]}}